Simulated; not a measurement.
{"formula": "Ta3MnGa2C2", "space_group": "P3m1", "property": "orbital make-up of the electronic states", "method": {"name": "r²SCAN, with Löwdin's projections of the states", "program": "our DFT code", "known_error": "In our tests on 61 crystals, our DFT code and VASP agreed within 0.05 eV on a centre and 1 point on a share nine times in ten, but another choice of orbitals often changes a share by 10 to 60% of itself, and typically moves a centre by 0.1 eV, or by 0.3 for an early metal's d and 0.7 for a metal's p."}, "notes": ["Our DFT code projects the states on free atoms' orbitals, made orthogonal by Löwdin's method, and our own script averages over energy, so counts and shares are approximate.", "A shell's centre is the mean energy of the middle 80% of its filled states, over all its element's atoms, and its marks are the means around their 10% and 90% points. Its count includes its share of the bonds, so a formally empty shell has one too.", "Energies are from the Fermi level, and states are counted down to −12 eV, or −17 for Ta 5d, Ga 4s, Ga 4p and C 2p. A shell may have gaps between its marks, so its centre is a mean and needn't be a level. Weight in a distant band can pull a mark far out, and the centre too.", "Densities of states are of both spins, and are converged to about 5%, except beside narrow peaks and in dips. Those at the Fermi level are averaged over about 0.1 eV, so beside a steep edge they take in its tail.", "The rest of the states lies in shells that aren't named, such as most elements' outer s, or in no orbital, as between the atoms. Most metals' empty p shells aren't projected on, so their neighbours' counts and shares take in part of that weight.", "These states are calculated without spin–orbit coupling, which would split Ta 5d.", "The remaining notes are on the crystal's structure and ground state.", "r²SCAN can give a metal moments that are too large, or that the real one lacks, and can choose the wrong order."], "caution": "The crystal's structure or ground state is in some doubt; see the notes after the results.", "structure": {"cell": {"a": 3.097, "c": 13.183}, "sites": [["Ta", "1a", 0, 0, 0], ["Ta", "1a", 0, 0, 0.3293], ["Ta", "1b", "1/3", "2/3", 0.5167], ["Mn", "1b", "1/3", "2/3", 0.8294], ["Ga", "1a", 0, 0, 0.6805], ["Ga", "1b", "1/3", "2/3", 0.1651], ["C", "1c", "2/3", "1/3", 0.423], ["C", "1c", "2/3", "1/3", 0.9107]], "relaxed_in": "r²SCAN", "starting_structure": "a calculated one from the Open Quantum Materials Database"}, "values": {"filled_shells": {"Ta 5d": {"electrons_per_atom": 3.9, "centre_eV": -3.76, "lower_mark_eV": null, "upper_mark_eV": -0.9}, "Mn 3d": {"electrons_per_atom": 5.5, "centre_eV": -3.12, "lower_mark_eV": -5.4, "upper_mark_eV": -1.1}, "Ga 4s": {"electrons_per_atom": 1.2, "centre_eV": -6.89, "lower_mark_eV": -9.5, "upper_mark_eV": -3.6}, "Ga 4p": {"electrons_per_atom": 2.3, "centre_eV": -3.58, "lower_mark_eV": -8.1, "upper_mark_eV": -1.4}, "C 2p": {"electrons_per_atom": 3.3, "centre_eV": -5.25, "lower_mark_eV": -7.1, "upper_mark_eV": -3.0}}, "states_at_the_fermi_level_per_eV_per_atom": 0.35, "mean_states_per_eV_per_atom_in_ranges_from_the_fermi_level": {"−1.5 to 0 eV": 0.34, "−0.3 to 0 eV": 0.26, "0 to 0.3 eV": 0.43, "0 to 1.5 eV": 0.5}, "shares_at_the_fermi_level_percent": {"Ta 5d": 59, "Mn 3d": 22, "Ga 4p": 10, "C 2p": 5, "Ga 4s": 1, "the rest": 4}, "states_at_the_fermi_level_per_eV_per_atom_of_its_element": {"Ta 5d": 0.54, "Mn 3d": 0.6, "Ga 4s": 0.009, "Ga 4p": 0.14, "C 2p": 0.069}}, "ground_state": {"method": "r²SCAN", "program": "our DFT code", "energy_above_hull_meV_per_atom": 90, "magnetic_order": "ferromagnetic", "kind_of_order_is_decided_in_this_method": false}, "notes_on_the_results": {"notes": ["Part of Ta 5d lies far down, among the s bands, which pull its lower mark down to −8.9 eV, so that isn't given as a value.", "Within 1.5 eV of the Fermi level the density of states, per eV and atom and averaged over about 0.1 eV, is highest (0.66) at +1.05 eV. Within 1.5 eV of the Fermi level it is lowest (0.19) at −0.35 eV.", "The remaining notes are on the crystal's structure and ground state.", "The magnetic order is undecided, since the lowest states are too close to rank with confidence."]}, "run_times": {"this_property": ["Our DFT code, r²SCAN single point with density of states (8 atoms, 507 k-points, 2,880-point k-mesh for the density of states, spin-polarised): 37 s on 16 vCPUs (AMD EPYC)."]}}